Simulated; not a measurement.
{"formula": "CaYRhPt", "space_group": "F-43m", "property": "orbital make-up of the electronic states", "method": {"name": "r²SCAN, with Löwdin's projections of the states", "program": "our DFT code", "known_error": "In our tests on 61 crystals, our DFT code and VASP agreed within 0.05 eV on a centre and 1 point on a share nine times in ten, but another choice of orbitals often changes a share by 10 to 60% of itself, and typically moves a centre by 0.1 eV, or by 0.3 for an early metal's d and 0.7 for a metal's p."}, "notes": ["Our DFT code projects the states on free atoms' orbitals, made orthogonal by Löwdin's method, and our own script averages over energy, so counts and shares are approximate.", "A shell's centre is the mean energy of the middle 80% of its filled states, over all its element's atoms, and its marks are the means around their 10% and 90% points. Its count includes its share of the bonds, so a formally empty shell has one too.", "Energies are from the Fermi level, and states are counted down to −12 eV, or −17 for Y 4d. A shell may have gaps between its marks, so its centre is a mean and needn't be a level. Weight in a distant band can pull a mark far out, and the centre too.", "Densities of states are of both spins, and are converged to about 5%, except beside narrow peaks and in dips. Those at the Fermi level are averaged over about 0.1 eV, so beside a steep edge they take in its tail.", "The rest of the states lies in shells that aren't named, such as most elements' outer s, or in no orbital, as between the atoms. Most metals' empty p shells aren't projected on, so their neighbours' counts and shares take in part of that weight.", "The empty d shell of Ca is projected on for the shares, and not for the counts.", "The d shells of Ca and Y are wide enough to take in part of the neighbours' states, so their weight in the filled states and at the Fermi level can be too high.", "These states are calculated without spin–orbit coupling, which would split Pt 5d."], "values": {"filled_shells": {"Y 4d": {"electrons_per_atom": 2.1, "centre_eV": -2.61, "lower_mark_eV": -4.2, "upper_mark_eV": -0.7}, "Rh 4d": {"electrons_per_atom": 8.7, "centre_eV": -1.87, "lower_mark_eV": -3.1, "upper_mark_eV": -1.1}, "Pt 5d": {"electrons_per_atom": 9.2, "centre_eV": -3.34, "lower_mark_eV": -3.8, "upper_mark_eV": -2.1}}, "states_at_the_fermi_level_per_eV_per_atom": 0.38, "mean_states_per_eV_per_atom_in_ranges_from_the_fermi_level": {"−1.5 to 0 eV": 0.52, "−0.3 to 0 eV": 0.37, "0 to 0.3 eV": 0.42, "0 to 1.5 eV": 0.48}, "shares_at_the_fermi_level_percent": {"Rh 4d": 32, "Y 4d": 21, "Pt 5d": 12, "Ca 3d": 12, "the rest": 24}, "states_at_the_fermi_level_per_eV_per_atom_of_its_element": {"Ca 3d": 0.18, "Y 4d": 0.31, "Rh 4d": 0.49, "Pt 5d": 0.18}}, "structure": {"cell": {"a": 6.861}, "sites": [["Ca", "4a", 0, 0, 0], ["Y", "4b", 0.5, 0.5, 0.5], ["Rh", "4c", 0.25, 0.25, 0.25], ["Pt", "4d", 0.75, 0.75, 0.75]], "relaxed_in": "r²SCAN", "starting_structure": "a calculated one from the Alexandria database"}, "ground_state": {"method": "r²SCAN", "program": "our DFT code", "energy_above_hull_meV_per_atom": 82, "magnetic_order": "none"}, "notes_on_the_results": {"notes": ["Within 1.5 eV of the Fermi level the density of states, per eV and atom and averaged over about 0.1 eV, is highest (1.32) at the lower end of that range. Within 1.5 eV of the Fermi level it is lowest (0.32) at −0.05 eV."]}, "run_times": {"this_property": ["Our DFT code, r²SCAN single point with density of states, 2 runs (4 atoms, 9×9×9 k-mesh, 17×17×17 k-mesh for the density of states): 33 to 34 s each on 4 vCPUs (Intel Xeon).", "Of these, the runs added for the analysis of the shells (methods run: r²SCAN) used 2.2 vCPU-minutes.", "Of these, the runs added for the analysis of the Fermi level (methods run: r²SCAN) used 2.3 vCPU-minutes.", "A calculation may also rest on runs that weren't added for it."]}}